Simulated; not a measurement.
{"formula": "La3IrPt", "space_group": "C2/m", "property": "Mössbauer parameters", "of": {"nucleus": "193Ir"}, "method": {"name": "r²SCAN", "program": "dft", "known_error": "These runs use's own PAW data, which differ from the ground state's."}, "notes": ["Spin–orbit coupling is left out, which can move the gradients at and beside Ir and Pt. In our tests it moved some heavy elements' by next to nothing, and Bi's in Bi₂Se₃ by over half.", "Where the asymmetry is near 1, the signs and Vzz's axis say little."], "structure": {"cell": {"a": 15.131, "b": 4.34, "c": 9.866, "beta": 106.38}, "sites": [["La", "4i", 0.0307, 0, 0.3034], ["La", "4i", 0.3059, 0, 0.3656], ["La", "4i", 0.3552, 0, 0.9978], ["Ir", "4i", 0.1632, 0, 0.8146], ["Pt", "4i", 0.3383, 0, 0.6846]], "relaxed_in": "r²SCAN", "starting_structure": "a calculated one from the Alexandria database"}, "values": {"sites": {"Ir": {"isomer_shift_mm_per_s": 3.47, "quadrupole_splitting_mm_per_s": -1.71, "Vzz_1e21_V_per_m2": -10.0, "asymmetry": 0.81, "Vzz_axis": "at 59° to its shortest bond (to La)"}}}, "ground_state": {"method": "r²SCAN", "program": "dft", "energy_above_hull_meV_per_atom": 28, "magnetic_order": "none"}, "notes_on_the_results": {"notes": ["The parameters are for atoms at rest. Velocities are for the γ ray of 73 keV. The splitting has the sign of eQVzz, for the ground level's tabulated quadrupole moment Q of +751 mb (Stone, IAEA, INDC(NDS)-0833, 2021).", "By Löwdin's projections in the DFT code, Ir's d orbitals hold 8.13 electrons, and dxy + dx²−y² − (dxz + dyz)/2 − dz² is 0.00, with z along the axis of Vzz. These counts move charge from anions to cations, so they compare only between sites with like neighbours, and to about 0.03 electron. A positive imbalance makes Vzz more positive, but uneven p orbitals, which aren't counted, often outweigh it.", "The isomer shift is against Ir metal, from the density at the nucleus by a straight line that is fitted to the measured shifts of 7 sites. So few sites make the known error itself unsure, and five of them are complex ions, which we calculated in salts of our own choice."]}, "run_times": {"this_property": ["r²SCAN single point with electric field gradients (10 atoms, 1,536 k-points): 2.4 min on 16 vCPUs (Intel Xeon).", "r²SCAN single point with electric field gradients on a coarser k-mesh as a check (10 atoms, 750 k-points): 2.8 min on 4 vCPUs (Intel Xeon).", "r²SCAN single point (10 atoms, 288 k-points): 18 s on 16 vCPUs (AMD EPYC).", "Together these used 55 vCPU-minutes."]}}